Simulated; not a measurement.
{"case": "Ni in place of Ti at the interface of C54-TiSi₂(311) on Si(111)", "method": "The results below are calculated by density functional theory, and not measured. Each follows the name of its functional. The learned potential PET-MAD relaxed 265 starting structures. From its lowest and undistorted sites, r²SCAN in our DFT code (PAW, 500 eV, Gaussian smearing of 0.1 eV) relaxed 21 to 0.02 eV/Å on a shifted 3×2 k-mesh, and gave the listed sites' values on 6×4. The slab has a dipole correction. Its two ends are held, at the distance that PET-MAD's relaxation or else the clean cell gave, unless r²SCAN's stress across it was over 0.3 GPa and so reset that. HSE06, also in our DFT code, ran on the whole cell at r²SCAN's structures. Its value is its difference from r²SCAN on 4×3, added to r²SCAN's. Taking that on 3×2 instead moves the energies and shifts that are given by up to 0.03 eV. For 3 of HSE06's sites our DFT code warned that a state with a gap or unpaired electrons might lie lower, which wasn't pursued. Band edges are the bulk crystal's in the same functional, placed in the cell by the potential at its atoms. For the lower density, only each region's lowest site, and any undistorted rival of a distorted one, were relaxed again by r²SCAN in a wider cell, with spin where they had it and values on 2×3. The meshes leave a change of under about 0.03 eV between the densities unresolved. A site has spin only where a moment is given. Nothing has spin–orbit coupling.", "check_against_measurements": "This method failed its check against measurements: r²SCAN missed 14 segregation and partition energies at silicides and germanides by 0.46 eV (root mean square), against 0.28 eV for guessing zero, though nearly all of those rest on one study each and about half weren't at equilibrium. Its shifts at the lowest site missed 22 measured changes in the effective barrier, mostly at unknown densities of dopant, by 0.26 eV, against 0.29 eV for guessing no change, and had the right sign for only 11 of the 15 that were 0.1 eV or more. No measurement tested the segregation energy from the semiconductor's interior, which site is lowest, the barriers themselves, or any value in HSE06 or at the lower density.", "numerical_checks": "In 24 cases at contacts, r²SCAN single points in VASP came within 0.08 eV of our DFT code's for one segregation energy each and any shift, and a finer k-mesh moved those by up to 0.04 eV. A longer search found no lower site for that energy but for a form of Se in Si that only a dense sheet can take. A slab thinner by a fifth moved four dopants' energies at one contact by up to 0.07 eV from the semiconductor's interior and 0.13 eV from the metal's.", "limits": "This is one ordered interface at 0 K, with one dopant atom in each cell. It has no steps, dislocations, vacancies, clusters or second phases, which can dominate a real sample, and nothing tests whether so much of the dopant would dissolve.", "interface": "Calculated figures here are r²SCAN's, unless another method is named. C54-TiSi₂ (space group Fddd, with a = 8.23, b = 4.78 and c = 8.52 Å before straining) is laid with its (311) face on Si(111), and its [−1 2 1] direction along the semiconductor's [1 0 −1]. The semiconductor has r²SCAN's own lattice, and the contact is strained to fit it, by +1.2% along that direction and +4.1% across it, with a shear strain of 0.7%. That leaves it under a mean tension of 6.1 GPa, which a relaxed film lacks. That stress lowers a dopant's energy inside the contact by about 0.19 eV for each 5 Å³ that it adds, and does the opposite for one that shrinks the crystal. This orientation was picked because it fits a small cell, and needn't be the one in which a real film grows. The Si ends in a plane of 6 Si. The next plane has 8 Si and 4 Ti, and the one over it 8 Si and 4 Ti. The bonds from the semiconductor to the contact, up to 1.2 times the sum of the covalent radii, are 10 Si–Ti of 2.58 to 3.19 Å and 5 Si–Si of 2.35 to 2.54 Å. The slab has 29 Å of the semiconductor under 14 Å of the contact. The contact's far face is held on the strained crystal's sites, and is bare. Hydrogen closes every bond of the semiconductor's far face. The learned potential PET-MAD searched over where each crystal ends and how the two lie, with single atoms of Ti and Si added or removed, and r²SCAN relaxed 10 of its lowest structures. The lowest of those was taken. Short anneals with that potential then found no lower arrangement of the same atoms. The search may have missed a lower structure, and kept only abrupt ones, so any mixing or further reaction of the two crystals is left out. The structure wasn't compared with a measured one.", "definitions": "The segregation energy is that of the cell with Ni on the lowest site found at the interface, less that with it on the lowest found in one side's interior, both in place of Ti. It is negative where the dopant prefers the interface, which reaches from about 3.1 Å under the boundary to 4.5 Å over it. The boundary is the height at which Si, below, meets C54-TiSi₂. The energies in sites count from that lowest site at the interface. Every cell is neutral and has one dopant, so in an interior too the dopants form a sheet. Its carriers can pass to the other side, 1 to 2 nm away, so that reference isn't a bulk crystal's at a set Fermi level. The shift is the doped cell's barrier for electrons less the clean cell's, from the electrostatic potential at the deep atoms of each side, so that it includes any band bending in the first 1 to 2 nm. The barrier for holes changes by as much the other way. A barrier lies between the Fermi level and a band edge of bulk Si, and is negative where the Fermi level is in that band. Ni was also tried in place of Si or as an interstitial, with DFT only where the potential put that near the lowest. Sites that replace different atoms are compared at the chemical potentials that the crystals Si and TiSi₂ set.", "warnings": ["In r²SCAN the fit leaves C54-TiSi₂ under a mean tension of 6.1 GPa, which can move a misfitting dopant's energy there by tenths of an eV from a relaxed film's.", "Some of these results are doubtful; see the notes after them."], "dopant_density_in_1e14_per_cm2": 1.3, "segregation_energy_eV": {"from the interior of C54-TiSi₂": {"r2SCAN": -1.56, "HSE06": -1.51}}, "electron_barrier_shift_eV": {"r2SCAN": 0.03, "HSE06": 0.03}, "lowest_site_at_the_interface": {"relaxed_in": "r2SCAN", "place": "the first atomic layer of C54-TiSi₂", "sort": "in place of Ti", "height_over_the_boundary_A": 1.2, "neighbours": "8 Si at 2.35 to 2.70 Å and 2 Ti at 2.93 to 3.12 Å", "replaces_atom": 128, "moved_off_that_site_A": 0.4}, "barriers_eV": {"r2SCAN": {"clean": {"for electrons": 0.29, "for holes": 0.49}, "doped": {"for electrons": 0.32, "for holes": 0.46}}, "HSE06": {"clean": {"for electrons": 0.42, "for holes": 0.73}, "doped": {"for electrons": 0.45, "for holes": 0.7}}}, "at_a_lower_density_in_r2SCAN": {"dopant_density_in_1e14_per_cm2": 0.43, "segregation_energy_eV": {"from the interior of C54-TiSi₂": -1.51}, "electron_barrier_shift_eV": 0.01, "neighbours_at_the_interface": "8 Si at 2.34 to 2.71 Å and 2 Ti at 2.94 to 3.06 Å"}, "over_all_sorts_of_site_in_r2SCAN": {"lowest_sort": {"at the interface": "in place of Si", "inside Si": "as an interstitial", "inside C54-TiSi₂": "as an interstitial"}, "segregation_energy_eV": {"from the interior of Si": -2.21, "from the interior of C54-TiSi₂": -1.11}, "electron_barrier_shift_eV": 0.22}, "sites": [{"relaxed_in": "r2SCAN", "place": "the interior of Si", "sort": "as an interstitial", "height_over_the_boundary_A": -12.4, "neighbours": "6 Si at 2.29 to 2.36 Å", "counts_as_the_interface": false, "energy_eV": {"r2SCAN": 1.52}}, {"relaxed_in": "r2SCAN", "place": "the first atomic layer of Si", "sort": "in place of Si", "height_over_the_boundary_A": -0.5, "neighbours": "6 Si at 2.28 to 2.46 Å and 2 Ti at 3.00 to 3.02 Å", "replaces_atom": 110, "counts_as_the_interface": true, "energy_eV": {"r2SCAN": -0.69, "HSE06": -0.63}, "electron_barrier_shift_eV": {"r2SCAN": 0.22, "HSE06": 0.28}}, {"relaxed_in": "r2SCAN", "place": "the first atomic layer of C54-TiSi₂", "sort": "in place of Ti", "height_over_the_boundary_A": 1.2, "neighbours": "8 Si at 2.35 to 2.70 Å and 2 Ti at 2.93 to 3.12 Å", "replaces_atom": 128, "moved_off_that_site_A": 0.4, "counts_as_the_interface": true, "energy_eV": {"r2SCAN": 0.0, "HSE06": 0.0}, "electron_barrier_shift_eV": {"r2SCAN": 0.03, "HSE06": 0.03}}, {"relaxed_in": "r2SCAN", "place": "the first atomic layer of C54-TiSi₂", "sort": "in place of Ti", "height_over_the_boundary_A": 1.3, "neighbours": "8 Si at 2.41 to 2.84 Å and 2 Ti at 2.74 to 3.14 Å", "replaces_atom": 146, "moved_off_that_site_A": 0.6, "counts_as_the_interface": true, "energy_eV": {"r2SCAN": 0.49}, "electron_barrier_shift_eV": {"r2SCAN": 0.13}}, {"relaxed_in": "r2SCAN", "place": "the first atomic layer of C54-TiSi₂", "sort": "in place of Ti", "height_over_the_boundary_A": 1.8, "neighbours": "8 Si at 2.35 to 2.79 Å and 2 Ti at 3.09 to 3.10 Å", "replaces_atom": 145, "moved_off_that_site_A": 0.4, "counts_as_the_interface": true, "energy_eV": {"r2SCAN": 0.58}, "electron_barrier_shift_eV": {"r2SCAN": -0.08}}, {"relaxed_in": "r2SCAN", "place": "the first atomic layer of C54-TiSi₂", "sort": "in place of Ti", "height_over_the_boundary_A": 1.9, "neighbours": "8 Si at 2.36 to 2.95 Å and 2 Ti at 2.89 to 3.21 Å", "replaces_atom": 127, "moved_off_that_site_A": 0.6, "counts_as_the_interface": true, "energy_eV": {"r2SCAN": 0.44}, "electron_barrier_shift_eV": {"r2SCAN": 0.0}}, {"relaxed_in": "r2SCAN", "place": "the interior of C54-TiSi₂", "sort": "in place of Ti", "height_over_the_boundary_A": 9.8, "neighbours": "10 Si at 2.45 to 3.04 Å and 4 Ti at 3.10 to 3.42 Å", "replaces_atom": 170, "counts_as_the_interface": false, "energy_eV": {"r2SCAN": 1.56, "HSE06": 1.51}}, {"relaxed_in": "r2SCAN", "place": "the interior of C54-TiSi₂", "sort": "in place of Ti", "height_over_the_boundary_A": 10.3, "neighbours": "10 Si at 2.53 to 3.15 Å and 4 Ti at 3.09 to 3.52 Å", "replaces_atom": 193, "moment_muB": {"r2SCAN": 0.9}, "counts_as_the_interface": false, "energy_eV": {"r2SCAN": 1.64}}, {"relaxed_in": "r2SCAN", "place": "the interior of C54-TiSi₂", "sort": "as an interstitial", "height_over_the_boundary_A": 11.9, "neighbours": "4 Si at 2.08 to 2.17 Å and 5 Ti at 2.54 to 3.07 Å", "counts_as_the_interface": false, "energy_eV": {"r2SCAN": 0.42}}], "change_in_an_electrons_potential_energy": {"about": "In r²SCAN, with the dopant on that lowest site: the median over the other atoms in slices of 4 Å, against the deep atoms of Si.", "height_over_the_boundary_A": [-30, -27, -23, -18, -14, -10, -6, -1, 2, 6, 9, 14], "eV": [0.0, 0.0, 0.0, 0.0, 0.0, 0.0, 0.0, -0.07, -0.07, -0.04, -0.03, -0.03]}, "structures": {"about": "Cartesian positions in Å, both relaxed in r²SCAN. The doped one has the lowest site at the interface, and began from PET-MAD's relaxed structure. Atoms count from 1.", "cell": [[-7.6993, 0.0, 0.0], [1.9248, -10.0016, 0.0], [0.0, 0.0, 59.6042]], "boundary_z": 38.16, "held_atoms": [1, 2, 8, 9, 15, 16, 22, 23, 29, 30, 36, 37, 43, 44, 45, 46, 47, 48, 181, 182, 183, 184, 185, 186, 205, 206, 207, 208, 209, 210], "clean": ["Si -0.005 -6.665 7.995", "Si -5.780 -5.554 8.754", "Si -5.777 -5.553 11.109", "Si -3.852 -4.442 11.896", "Si -3.850 -4.442 14.253", "Si -1.925 -3.331 15.039", "Si -1.923 -3.331 17.396", "Si -1.930 -3.331 7.995", "Si -0.005 -2.219 8.755", "Si -0.002 -2.219 11.110", "Si -5.777 -1.108 11.897", "Si -5.774 -1.108 14.254", "Si -1.925 -9.999 15.041", "Si -1.922 -9.998 17.399", "Si -3.855 -6.665 7.995", "Si -1.930 -5.553 8.755", "Si -1.927 -5.553 11.110", "Si -0.002 -4.443 11.897", "Si 0.000 -4.442 14.254", "Si -5.774 -3.331 15.040", "Si -5.772 -3.331 17.397", "Si -5.780 -3.331 7.995", "Si -3.855 -2.220 8.755", "Si -3.852 -2.219 11.110", "Si -1.927 -1.108 11.897", "Si -1.925 -1.108 14.254", "Si 1.925 -9.999 15.040", "Si 1.927 -9.998 17.398", "Si 1.920 -9.999 7.996", "Si -3.855 -8.887 8.755", "Si -3.852 -8.887 11.110", "Si -1.927 -7.776 11.897", "Si -1.925 -7.776 14.254", "Si 0.000 -6.665 15.041", "Si 0.003 -6.665 17.399", "Si -1.930 -9.999 7.996", "Si -0.005 -8.887 8.755", "Si -0.002 -8.887 11.110", "Si -5.777 -7.776 11.897", "Si -5.775 -7.776 14.254", "Si -3.849 -6.665 15.040", "Si -3.847 -6.664 17.398", "H -0.006 -6.665 6.500", "H -1.930 -3.330 6.500", "H -3.855 -6.665 6.500", "H -5.780 -3.330 6.500", "H 1.920 -9.999 6.501", "H -1.930 -9.998 6.501", "Si 0.002 -2.221 18.182", "Si 0.005 -2.221 20.539", "Si -5.770 -1.110 21.323", "Si -5.767 -1.110 23.679", "Si -1.918 -10.000 24.461", "Si -3.841 0.002 26.814", "Si 0.009 -8.898 27.601", "Si 0.013 -8.905 29.954", "Si -5.770 -7.782 30.723", "Si 0.003 -8.887 18.186", "Si 0.005 -8.887 20.544", "Si -5.769 -7.776 21.330", "Si -5.766 -7.776 23.689", "Si -3.843 -6.662 24.479", "Si -3.843 -6.660 26.840", "Si -1.912 -5.556 27.627", "Si -1.909 -5.555 29.989", "Si 0.002 -4.428 30.797", "Si -3.847 -2.221 18.183", "Si -3.844 -2.221 20.540", "Si -1.919 -1.110 21.326", "Si -1.917 -1.111 23.683", "Si 0.009 0.000 24.467", "Si -7.688 -0.001 26.822", "Si -3.839 -8.890 27.604", "Si -3.837 -8.890 29.958", "Si -1.905 -7.797 30.741", "Si -3.847 -8.887 18.184", "Si -3.845 -8.887 20.542", "Si -1.921 -7.775 21.329", "Si -1.920 -7.774 23.686", "Si 0.007 -6.666 24.473", "Si 0.008 -6.667 26.831", "Si -5.773 -5.549 27.622", "Si -5.778 -5.544 29.981", "Si -3.842 -4.434 30.739", "Si -5.771 -5.554 18.186", "Si -5.769 -5.553 20.544", "Si -3.844 -4.442 21.332", "Si -3.841 -4.440 23.691", "Si -1.914 -3.332 24.478", "Si -1.910 -3.331 26.839", "Si 0.013 -2.216 27.630", "Si 0.019 -2.213 29.995", "Si -5.746 -1.100 30.770", "Si -1.922 -5.553 18.185", "Si -1.920 -5.552 20.543", "Si 0.005 -4.442 21.329", "Si 0.008 -4.442 23.688", "Si -5.767 -3.329 24.475", "Si -5.765 -3.327 26.835", "Si -3.836 -2.214 27.612", "Si -3.829 -2.212 29.968", "Si -1.910 -1.112 30.788", "Si -5.774 -7.790 33.065", "Si -3.840 -6.678 33.782", "Si -3.822 -6.613 36.098", "Si -1.895 -5.645 37.032", "Si -0.009 -4.413 33.170", "Si -5.750 -3.319 33.932", "Si -5.720 -3.273 36.301", "Si -3.899 -2.225 37.466", "Si -1.898 -7.793 33.095", "Si 0.013 -6.664 33.854", "Si 0.045 -6.677 36.198", "Si -5.753 -5.545 36.970", "Si -3.858 -4.438 33.085", "Si -1.975 -3.354 33.979", "Si -1.959 -3.311 36.371", "Si 0.027 -2.187 37.013", "Si -5.744 -1.105 33.135", "Si -3.814 -0.003 33.952", "Si -3.743 -0.004 36.336", "Si 0.174 -8.879 37.071", "Si -1.901 -1.131 33.165", "Si -5.744 -9.991 33.901", "Si -5.620 -9.974 36.257", "Si -3.748 -8.755 37.034", "Ti -0.585 -0.309 39.518", "Ti -2.727 -4.400 39.128", "Si -2.671 -1.862 39.653", "Si -5.151 -3.692 39.618", "Si -0.505 -2.902 39.192", "Si -5.870 -1.144 39.292", "Ti -2.636 -8.344 41.699", "Ti -6.647 -2.582 41.297", "Si -4.844 -9.995 41.819", "Si -1.324 -1.669 41.788", "Si -4.409 -0.908 41.263", "Si -0.223 -9.242 41.332", "Ti 1.183 -6.410 44.045", "Ti -2.875 -0.623 43.548", "Si -1.046 -8.055 44.082", "Si -3.338 -9.756 44.017", "Si 1.277 -8.969 43.523", "Si -4.125 -7.315 43.566", "Ti 0.369 -5.284 39.558", "Ti -1.804 -9.588 38.938", "Si -1.866 -6.865 39.484", "Si -4.200 -8.688 39.406", "Si 0.282 -7.881 39.244", "Si -4.886 -6.035 39.141", "Ti -3.541 -3.333 41.757", "Ti -5.676 -7.571 41.178", "Si -5.774 -5.000 41.865", "Si -0.390 -6.683 41.729", "Si -3.433 -5.894 41.279", "Si -1.154 -4.240 41.383", "Ti 0.225 -1.395 44.049", "Ti -1.895 -5.629 43.549", "Si -2.006 -3.050 44.100", "Si -4.299 -4.763 44.017", "Si 0.313 -3.971 43.532", "Si -5.082 -2.299 43.587", "Ti -2.744 -4.474 46.310", "Ti -4.871 -8.693 45.804", "Si -4.969 -6.126 46.361", "Si 0.439 -7.808 46.278", "Si -2.665 -7.044 45.759", "Si -0.352 -5.357 45.844", "Ti -6.671 -2.546 48.572", "Ti -1.094 -6.762 48.063", "Si -1.200 -4.192 48.609", "Si -3.480 -5.863 48.547", "Si -6.568 -5.115 48.041", "Si -4.277 -3.416 48.095", "Ti -2.899 -0.589 50.856", "Ti -5.016 -4.821 50.359", "Si -5.063 -2.253 50.893", "Si 0.284 -3.974 50.809", "Si -2.791 -3.169 50.309", "Si -0.483 -1.494 50.405", "Ti -4.902 -8.685 53.062", "Ti -1.255 -2.908 52.556", "Si -1.350 -0.335 53.104", "Si -3.643 -2.025 53.033", "Si -6.732 -1.256 52.513", "Si -2.514 -9.568 52.584", "Ti -1.781 -9.472 46.307", "Ti -5.828 -3.692 45.814", "Si -5.926 -1.121 46.362", "Si -0.515 -2.813 46.288", "Si -3.613 -2.041 45.768", "Si -1.316 -0.356 45.839", "Ti -5.710 -7.545 48.574", "Ti -2.056 -1.761 48.064", "Si -0.240 -9.191 48.608", "Si -4.445 -0.860 48.547", "Si -7.531 -0.113 48.039", "Si -3.319 -8.417 48.092", "Ti -1.937 -5.592 50.855", "Ti -4.053 -9.821 50.362", "Si -4.098 -7.254 50.894", "Si 1.243 -8.979 50.807", "Si -1.828 -8.170 50.308", "Si 0.481 -6.492 50.409", "Ti -5.864 -3.684 53.062", "Ti -0.293 -7.909 52.556", "Si -0.388 -5.336 53.104", "Si -2.681 -7.026 53.033", "Si -5.769 -6.257 52.513", "Si -3.476 -4.567 52.584"], "doped": ["Si -0.005 -6.665 8.021", "Si -5.780 -5.554 8.780", "Si -5.771 -5.530 11.134", "Si -3.845 -4.417 11.920", "Si -3.838 -4.398 14.276", "Si -1.912 -3.284 15.061", "Si -1.904 -3.265 17.417", "Si -1.930 -3.331 8.021", "Si -0.005 -2.219 8.781", "Si 0.004 -2.196 11.135", "Si -5.770 -1.082 11.921", "Si -5.762 -1.064 14.277", "Si -1.912 -9.952 15.062", "Si -1.904 -9.933 17.419", "Si -3.855 -6.665 8.021", "Si -1.930 -5.553 8.780", "Si -1.921 -5.530 11.134", "Si 0.005 -4.416 11.920", "Si 0.012 -4.398 14.276", "Si -5.761 -3.284 15.062", "Si -5.754 -3.265 17.418", "Si -5.780 -3.331 8.021", "Si -3.855 -2.220 8.781", "Si -3.846 -2.196 11.135", "Si -1.920 -1.082 11.920", "Si -1.913 -1.064 14.276", "Si 1.938 -9.952 15.061", "Si 1.945 -9.932 17.418", "Si 1.920 -9.999 8.021", "Si -3.855 -8.887 8.781", "Si -3.846 -8.864 11.135", "Si -1.920 -7.750 11.921", "Si -1.913 -7.731 14.277", "Si 0.013 -6.618 15.062", "Si 0.020 -6.599 17.419", "Si -1.930 -9.999 8.022", "Si -0.005 -8.887 8.781", "Si 0.004 -8.864 11.135", "Si -5.770 -7.750 11.921", "Si -5.762 -7.731 14.276", "Si -3.837 -6.618 15.062", "Si -3.829 -6.599 17.418", "H -0.006 -6.665 6.526", "H -1.930 -3.330 6.526", "H -3.855 -6.665 6.526", "H -5.780 -3.330 6.526", "H 1.920 -9.999 6.526", "H -1.930 -9.998 6.527", "Si 0.021 -2.151 18.203", "Si 0.028 -2.132 20.559", "Si -5.745 -1.019 21.343", "Si -5.737 -1.000 23.699", "Si -1.889 -9.886 24.486", "Si -3.809 0.137 26.842", "Si 0.047 -8.755 27.616", "Si 0.056 -8.735 29.968", "Si -5.735 -7.619 30.782", "Si 0.022 -8.819 18.205", "Si 0.029 -8.800 20.562", "Si -5.744 -7.686 21.347", "Si -5.737 -7.667 23.704", "Si -3.811 -6.553 24.493", "Si -3.804 -6.534 26.851", "Si -1.876 -5.420 27.638", "Si -1.868 -5.399 29.999", "Si 0.060 -4.284 30.791", "Si -3.828 -2.152 18.203", "Si -3.821 -2.133 20.560", "Si -1.896 -1.019 21.347", "Si -1.889 -0.999 23.704", "Si 0.039 0.113 24.485", "Si -7.653 0.131 26.841", "Si -3.809 -8.755 27.636", "Si -3.806 -8.735 29.997", "Si -1.866 -7.632 30.757", "Si -3.829 -8.819 18.203", "Si -3.821 -8.800 20.560", "Si -1.896 -7.686 21.344", "Si -1.889 -7.666 23.700", "Si 0.036 -6.552 24.484", "Si 0.043 -6.533 26.839", "Si -5.733 -5.422 27.627", "Si -5.729 -5.402 29.983", "Si -3.804 -4.284 30.753", "Si -5.753 -5.485 18.204", "Si -5.745 -5.466 20.561", "Si -3.820 -4.353 21.348", "Si -3.812 -4.333 23.705", "Si -1.885 -3.220 24.490", "Si -1.877 -3.201 26.848", "Si 0.048 -2.086 27.636", "Si 0.056 -2.067 29.996", "Si -5.711 -0.957 30.778", "Si -1.904 -5.485 18.203", "Si -1.896 -5.466 20.560", "Si 0.030 -4.352 21.344", "Si 0.037 -4.332 23.700", "Si -5.737 -3.219 24.488", "Si -5.730 -3.200 26.845", "Si -3.803 -2.084 27.622", "Si -3.794 -2.065 29.975", "Si -1.872 -0.946 30.763", "Si -5.739 -7.593 33.145", "Si -3.782 -6.490 33.851", "Si -3.753 -6.455 36.185", "Si -1.959 -5.277 37.201", "Si 0.067 -4.253 33.156", "Si -5.693 -3.157 33.970", "Si -5.654 -3.156 36.359", "Si -3.757 -2.015 37.258", "Si -1.858 -7.604 33.110", "Si 0.027 -6.470 33.942", "Si -0.034 -6.454 36.320", "Si -5.725 -5.444 37.001", "Si -3.801 -4.265 33.100", "Si -1.885 -3.151 33.883", "Si -1.881 -3.112 36.218", "Si 0.077 -2.056 37.061", "Si -5.710 -0.950 33.140", "Si -3.784 0.177 33.910", "Si -3.759 0.173 36.275", "Si 0.146 -8.727 37.016", "Si -1.858 -0.932 33.121", "Si -5.704 -9.825 33.903", "Si -5.626 -9.833 36.258", "Si -3.741 -8.628 37.062", "Ti -0.617 -0.438 39.484", "Ni -2.629 -4.753 39.411", "Si -2.796 -2.061 39.568", "Si -4.977 -3.752 39.713", "Si -0.584 -3.036 39.168", "Si -5.897 -1.203 39.251", "Ti -2.649 -8.387 41.709", "Ti -6.657 -2.650 41.254", "Si -4.851 -10.054 41.794", "Si -1.358 -1.736 41.735", "Si -4.418 -0.963 41.214", "Si -0.233 -9.308 41.296", "Ti 1.185 -6.453 44.045", "Ti -2.885 -0.669 43.520", "Si -1.046 -8.097 44.099", "Si -3.348 -9.790 44.013", "Si 1.265 -9.011 43.494", "Si -4.121 -7.359 43.590", "Ti 0.428 -5.333 39.571", "Ti -1.822 -9.615 38.936", "Si -1.845 -6.961 39.615", "Si -4.221 -8.753 39.428", "Si 0.306 -7.930 39.232", "Si -4.819 -6.075 39.146", "Ti -3.527 -3.358 41.829", "Ti -5.675 -7.600 41.181", "Si -5.764 -5.038 41.867", "Si -0.403 -6.745 41.736", "Si -3.425 -5.940 41.387", "Si -1.145 -4.312 41.413", "Ti 0.207 -1.431 44.028", "Ti -1.894 -5.660 43.569", "Si -2.017 -3.081 44.111", "Si -4.298 -4.785 44.039", "Si 0.315 -4.005 43.543", "Si -5.103 -2.327 43.586", "Ti -2.744 -4.501 46.318", "Ti -4.879 -8.721 45.799", "Si -4.973 -6.154 46.371", "Si 0.430 -7.838 46.276", "Si -2.672 -7.074 45.757", "Si -0.349 -5.382 45.845", "Ti -6.674 -2.564 48.570", "Ti -1.100 -6.782 48.064", "Si -1.202 -4.209 48.615", "Si -3.484 -5.880 48.552", "Si -6.570 -5.134 48.045", "Si -4.278 -3.434 48.096", "Ti -2.900 -0.601 50.857", "Ti -5.018 -4.830 50.359", "Si -5.063 -2.260 50.896", "Si 0.279 -3.984 50.808", "Si -2.794 -3.180 50.309", "Si -0.483 -1.504 50.407", "Ti -4.902 -8.685 53.062", "Ti -1.255 -2.908 52.556", "Si -1.350 -0.335 53.104", "Si -3.643 -2.025 53.033", "Si -6.732 -1.256 52.513", "Si -2.514 -9.568 52.584", "Ti -1.787 -9.504 46.307", "Ti -5.838 -3.722 45.817", "Si -5.935 -1.146 46.357", "Si -0.518 -2.838 46.291", "Si -3.618 -2.071 45.770", "Si -1.320 -0.387 45.832", "Ti -5.714 -7.566 48.572", "Ti -2.061 -1.779 48.062", "Si -0.244 -9.211 48.612", "Si -4.450 -0.878 48.546", "Si -7.540 -0.132 48.032", "Si -3.320 -8.437 48.093", "Ti -1.939 -5.602 50.854", "Ti -4.055 -9.831 50.359", "Si -4.102 -7.266 50.897", "Si 1.238 -8.988 50.806", "Si -1.832 -8.183 50.310", "Si 0.479 -6.503 50.408", "Ti -5.864 -3.684 53.062", "Ti -0.293 -7.909 52.556", "Si -0.388 -5.336 53.104", "Si -2.681 -7.026 53.033", "Si -5.769 -6.257 52.513", "Si -3.476 -4.567 52.584"]}, "notes_on_the_results": {"warnings": ["At the interface r²SCAN puts Ni 0.69 eV lower in place of Si, so the main values aren't those of its lowest site.", "Inside C54-TiSi₂, r²SCAN puts Ni 1.14 eV lower as an interstitial, so the main value from there isn't counted from its lowest site."]}, "run_times": ["r²SCAN relaxation in our DFT code, 17 runs (210 to 211 atoms): 363 to 1,179 s each on 16 vCPUs (AMD EPYC).", "search of the dopant's sites with the learned potential PET-MAD (210 atoms): 864 s on 16 vCPUs (AMD EPYC).", "r²SCAN single point in our DFT code, 19 runs (2 to 211 atoms): 3 to 783 s each on 16 vCPUs (AMD EPYC).", "run in our DFT code that needed a larger machine, 5 runs (210 to 211 atoms): 789 to 1,659 s each on 16 vCPUs (AMD EPYC).", "r²SCAN relaxation in our DFT code, 4 runs (210 to 211 atoms): 517 to 953 s each on 32 vCPUs (AMD EPYC).", "r²SCAN relaxation in our DFT code (211 atoms): 7,392 s on 32 vCPUs (AMD EPYC).", "run in our DFT code that needed a larger machine (210 atoms): 769 s on 32 vCPUs (AMD EPYC).", "r²SCAN single point in our DFT code, 4 runs (210 to 630 atoms): 330 to 630 s each on 60 vCPUs (AMD EPYC, Intel Xeon).", "HSE06 single point in our DFT code, 4 runs (210 atoms): 493 to 676 s each on 60 vCPUs (Intel Xeon).", "HSE06 single point in our DFT code, 4 runs (210 atoms): 208 to 304 s each on 32 vCPUs (AMD EPYC).", "HSE06 single point in our DFT code (2 atoms): 7 s on 16 vCPUs (AMD EPYC).", "HSE06 single point in our DFT code (6 atoms): 85 s on 16 vCPUs (AMD EPYC).", "r²SCAN relaxation in our DFT code, 3 runs (630 atoms): 765 to 1,731 s each on 60 vCPUs (Intel Xeon).", "r²SCAN band edges of a bulk crystal in our DFT code, 2 runs (2 atoms): 5 s each on 16 vCPUs (AMD EPYC).", "HSE06 band edges of a bulk crystal in our DFT code (2 atoms): 7 s on 16 vCPUs (AMD EPYC)."]}